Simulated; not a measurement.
{"formula": "Sc6Ni5", "space_group": "Immm", "property": "orbital make-up of the electronic states", "method": {"name": "r²SCAN, with Löwdin's projections of the states", "program": "our DFT code", "known_error": "In our tests on 61 crystals, our DFT code and VASP agreed within 0.05 eV on a centre and 1 point on a share nine times in ten, but another choice of orbitals often changes a share by 10 to 60% of itself, and typically moves a centre by 0.1 eV, or by 0.3 for an early metal's d and 0.7 for a metal's p."}, "notes": ["Our DFT code projects the states on free atoms' orbitals, made orthogonal by Löwdin's method, and our own script averages over energy, so counts and shares are approximate.", "A shell's centre is the mean energy of the middle 80% of its filled states, over all its element's atoms, and its marks are the means around their 10% and 90% points. Its count includes its share of the bonds, so a formally empty shell has one too.", "Energies are from the Fermi level, and states are counted down to −12 eV, or −17 for Sc 3d. A shell may have gaps between its marks, so its centre is a mean and needn't be a level. Weight in a distant band can pull a mark far out, and the centre too.", "Densities of states are of both spins, and are converged to about 5%, except beside narrow peaks and in dips. Those at the Fermi level are averaged over about 0.1 eV, so beside a steep edge they take in its tail.", "The rest of the states lies in shells that aren't named, such as most elements' outer s, or in no orbital, as between the atoms. Most metals' empty p shells aren't projected on, so their neighbours' counts and shares take in part of that weight.", "The d shell of Sc is wide enough to take in part of the neighbours' states, so its weight in the filled states and at the Fermi level can be too high."], "structure": {"cell": {"a": 4.388, "b": 6.329, "c": 13.263}, "sites": [["Sc", "4g", 0, 0.2523, 0], ["Sc", "8l", 0, 0.2463, 0.3356], ["Ni", "2b", 0, 0.5, 0.5], ["Ni", "4i", 0, 0, 0.1655], ["Ni", "4j", 0.5, 0, 0.3221]], "relaxed_in": "r²SCAN", "starting_structure": "a calculated one from the Alexandria database"}, "values": {"filled_shells": {"Sc 3d": {"electrons_per_atom": 1.9, "centre_eV": -2.05, "lower_mark_eV": -3.7, "upper_mark_eV": -0.4}, "Ni 3d": {"electrons_per_atom": 8.9, "centre_eV": -2.24, "lower_mark_eV": -3.0, "upper_mark_eV": -1.4}}, "states_at_the_fermi_level_per_eV_per_atom": 0.67, "mean_states_per_eV_per_atom_in_ranges_from_the_fermi_level": {"−1.5 to 0 eV": 0.64, "−0.3 to 0 eV": 0.55, "0 to 0.3 eV": 0.87, "0 to 1.5 eV": 1.08}, "shares_at_the_fermi_level_percent": {"Sc 3d": 49, "Ni 3d": 28, "the rest": 23}, "states_at_the_fermi_level_per_eV_per_atom_of_its_element": {"Sc 3d": 0.61, "Ni 3d": 0.41}}, "ground_state": {"method": "r²SCAN", "program": "our DFT code", "energy_above_hull_meV_per_atom": 31, "magnetic_order": "none"}, "notes_on_the_results": {"notes": ["Within 1.5 eV of the Fermi level the density of states, per eV and atom and averaged over about 0.1 eV, is highest (1.79) at +1.05 eV. It stays above half of that from +0.63 to +1.43 eV. Within 1.5 eV of the Fermi level it is lowest (0.53) at −0.15 eV."]}, "run_times": {"this_property": ["Our DFT code, r²SCAN single point with density of states (11 atoms, 9×9×9 k-mesh, 16×16×16 k-mesh for the density of states): 65 s on 16 vCPUs (AMD EPYC)."]}}